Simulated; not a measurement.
{"material": "amorphous Al₀.₅Zr₀.₅O₁.₅N₀.₁₇ on GaN", "family": "amorphous insulators on GaN and silicon carbide", "design": {"channel": "GaN", "host": "Zr", "guest": "Al", "share": 0.5, "nitrogen": 0.1}, "what": "one periodic stack of amorphous Al₀.₅Zr₀.₅O₁.₅N₀.₁₇ and GaN(0001), with two interfaces", "formula": "Al22Ga120Zr22H18N128O74", "method": "Quenched from the melt with the learned potential PET-MAD, and partly relaxed in r²SCAN with the channel's inner planes held. The barriers use this stack's line-up, HSE06 edges for the channel, and dielectric-dependent PBE0 edges for the vibrating glass. The channel is two mirrored halves, whose backs are capped with hydrogen and face each other across a gap.", "check_against_measurements": {"summary": "Barriers for holes were compared with 18 photoemission values from three groups, mostly of simple oxides on GaN. A change of insulator within one group's values was 0.63 eV off, against 1.03 eV for predicting no change, but among the metal oxides alone it was hardly better than predicting no change. Barriers for electrons failed the same check (1.6 eV off, no better than no change), and oxynitrides, the interface's own dipole and the other properties are unchecked.", "properties": {"barrier for holes": {"bar": "missed, with an error in a change of 0.63 eV, where 0.5 was allowed and predicting no change gives 1.03", "least_change_taken_as_resolved": "0.65 eV"}}, "failed": {"barrier for electrons": "an error in a change of 1.63 eV, against a bar of 0.50 and 1.60 for predicting no change"}}, "known_limit": "Against 12 measured cases on GaN and SiC, ten of this method's conduction edges were within about 0.8 eV, as often high as low. MgO's was about 3 eV too low, and that of an oxide of Al and Ti 1.5 eV too high. So a change in the barrier for electrons between insulators was no better than predicting none.", "caveats": ["By our own rule, a cell is partly crystallised if its cations' strongest Bragg peak is over half a perfect crystal's. Glassy ones have 0.15 to 0.4 of it, and some lie between.", "The hybrid's gaps of these glasses can miss those of real films by about 2 eV either way. Silica's is 9.9 eV against a measured 8.9 (Afanas'ev and Stesmans, 2000), and MgO's barriers on GaN are 2.3 eV for holes and 0.1 for electrons, against a measured 1.2 and 2.8 (Supardan and colleagues, 2019)."], "against_photoemission": "This very pair wasn't compared. In the check's Al₂O₃ on GaN, the insulator's conduction edge over the channel's valence edge is 0.13 eV above the median of 3 series of measurements (whose values span 0.8 eV), and the barrier for holes is within 0.1 eV of the median of 2 series of measurements (whose values span 0.8 eV). In the check's Al₀.₆₄Ti₀.₃₆O₁.₆₈ on GaN, the insulator's conduction edge over the channel's valence edge is 1.55 eV above one group's measured value, and the barrier for holes is 0.66 eV above one group's measured value. In the check's ZrO₂ on GaN, the insulator's conduction edge over the channel's valence edge is 0.32 eV below one group's measured value, and the barrier for holes is 0.75 eV above one group's measured value. Nitrogen moves the valence edge, and this design may miss by another amount.", "quench_ps": 13.8, "partly_crystallised": false, "strongest_bragg_peak_of_the_cations": 0.193, "barriers_ev": {"electrons": 1.797, "holes": 0.412}, "r2scan_gap_at_one_k_point_ev": 2.016, "largest_force_left_ev_angstrom": 0.194, "structure_from_learned_potential": {"lattice_angstrom": [[9.567, 5.524, 0.0], [-9.567, 5.524, 0.0], [0.0, 0.0, 46.753]], "sites_fractional": [["Ga", 0.993, 0.4996, 0.6005], ["Ga", 0.1673, 0.8354, 0.5983], ["Ga", 0.9949, 0.9991, 0.5987], ["Ga", 0.158, 0.3281, 0.6022], ["Ga", 0.3319, 0.6676, 0.601], ["Ga", 0.328, 0.1727, 0.5996], ["Ga", 0.4977, 0.5024, 0.5994], ["Ga", 0.6629, 0.8335, 0.598], ["Ga", 0.5019, 0.0028, 0.6005], ["Ga", 0.6649, 0.3376, 0.5992], ["Ga", 0.8326, 0.6713, 0.5988], ["Ga", 0.8279, 0.1667, 0.6013], ["N", 0.1637, 0.664, 0.5867], ["N", 0.3352, 0.0062, 0.5875], ["N", 0.1606, 0.1664, 0.5858], ["N", 0.3264, 0.4967, 0.5878], ["N", 0.4958, 0.8342, 0.5857], ["N", 0.4984, 0.3363, 0.5858], ["N", 0.664, 0.6673, 0.5857], ["N", 0.8283, 0.0025, 0.5856], ["N", 0.6651, 0.1702, 0.5868], ["N", 0.8299, 0.503, 0.5857], ["N", 0.0016, 0.8363, 0.5852], ["N", 0.9949, 0.3334, 0.5877], ["Ga", 0.1664, 0.6656, 0.5448], ["Ga", 0.3342, 0.0014, 0.5449], ["Ga", 0.166, 0.167, 0.5444], ["Ga", 0.3319, 0.4992, 0.5453], ["Ga", 0.4992, 0.8333, 0.5444], ["Ga", 0.5001, 0.3338, 0.5443], ["Ga", 0.6664, 0.6665, 0.5441], ["Ga", 0.8328, 0.0008, 0.5443], ["Ga", 0.6669, 0.167, 0.5448], ["Ga", 0.8331, 0.5003, 0.5443], ["Ga", 0.0004, 0.8339, 0.544], ["Ga", 0.9995, 0.3331, 0.5453], ["N", 0.0, 0.5, 0.5309], ["N", 0.1667, 0.8333, 0.5309], ["N", 0.0, 0.0, 0.5309], ["N", 0.1667, 0.3333, 0.5309], ["N", 0.3333, 0.6667, 0.5309], ["N", 0.3333, 0.1667, 0.5309], ["N", 0.5, 0.5, 0.5309], ["N", 0.6667, 0.8333, 0.5309], ["N", 0.5, 0.0, 0.5309], ["N", 0.6667, 0.3333, 0.5309], ["N", 0.8333, 0.6667, 0.5309], ["N", 0.8333, 0.1667, 0.5309], ["Ga", 0.0, 0.5, 0.489], ["Ga", 0.1667, 0.8333, 0.489], ["Ga", 0.0, 0.0, 0.489], ["Ga", 0.1667, 0.3333, 0.489], ["Ga", 0.3333, 0.6667, 0.489], ["Ga", 0.3333, 0.1667, 0.489], ["Ga", 0.5, 0.5, 0.489], ["Ga", 0.6667, 0.8333, 0.489], ["Ga", 0.5, 0.0, 0.489], ["Ga", 0.6667, 0.3333, 0.489], ["Ga", 0.8333, 0.6667, 0.489], ["Ga", 0.8333, 0.1667, 0.489], ["N", 0.1667, 0.6667, 0.4753], ["N", 0.3333, 1.0, 0.4753], ["N", 0.1667, 0.1667, 0.4753], ["N", 0.3333, 0.5, 0.4753], ["N", 0.5, 0.8333, 0.4753], ["N", 0.5, 0.3333, 0.4753], ["N", 0.6667, 0.6667, 0.4753], ["N", 0.8333, 1.0, 0.4753], ["N", 0.6667, 0.1667, 0.4753], ["N", 0.8333, 0.5, 0.4753], ["N", 0.0, 0.8333, 0.4753], ["N", 1.0, 0.3333, 0.4753], ["Ga", 0.1667, 0.6667, 0.4335], ["Ga", 0.3333, 1.0, 0.4335], ["Ga", 0.1667, 0.1667, 0.4335], ["Ga", 0.3333, 0.5, 0.4335], ["Ga", 0.5, 0.8333, 0.4335], ["Ga", 0.5, 0.3333, 0.4335], ["Ga", 0.6667, 0.6667, 0.4335], ["Ga", 0.8333, 1.0, 0.4335], ["Ga", 0.6667, 0.1667, 0.4335], ["Ga", 0.8333, 0.5, 0.4335], ["Ga", 0.0, 0.8333, 0.4335], ["Ga", 1.0, 0.3333, 0.4335], ["N", 0.0, 0.5, 0.4198], ["N", 0.1667, 0.8333, 0.4198], ["N", 0.0, 0.0, 0.4198], ["N", 0.1667, 0.3333, 0.4198], ["N", 0.3333, 0.6667, 0.4198], ["N", 0.3333, 0.1667, 0.4198], ["N", 0.5, 0.5, 0.4198], ["N", 0.6667, 0.8333, 0.4198], ["N", 0.5, 0.0, 0.4198], ["N", 0.6667, 0.3333, 0.4198], ["N", 0.8333, 0.6667, 0.4198], ["N", 0.8333, 0.1667, 0.4198], ["Ga", 0.0, 0.5, 0.3779], ["Ga", 0.1667, 0.8333, 0.3779], ["Ga", 0.0, 0.0, 0.3779], ["Ga", 0.1667, 0.3333, 0.3779], ["Ga", 0.3333, 0.6667, 0.3779], ["Ga", 0.3333, 0.1667, 0.3779], ["Ga", 0.5, 0.5, 0.3779], ["Ga", 0.6667, 0.8333, 0.3779], ["Ga", 0.5, 0.0, 0.3779], ["Ga", 0.6667, 0.3333, 0.3779], ["Ga", 0.8333, 0.6667, 0.3779], ["Ga", 0.8333, 0.1667, 0.3779], ["N", 0.1667, 0.6667, 0.3642], ["N", 0.3333, 1.0, 0.3642], ["N", 0.1667, 0.1667, 0.3642], ["N", 0.3333, 0.5, 0.3642], ["N", 0.5, 0.8333, 0.3642], ["N", 0.5, 0.3333, 0.3642], ["N", 0.6667, 0.6667, 0.3642], ["N", 0.8333, 1.0, 0.3642], ["N", 0.6667, 0.1667, 0.3642], ["N", 0.8333, 0.5, 0.3642], ["N", 0.0, 0.8333, 0.3642], ["N", 1.0, 0.3333, 0.3642], ["H", 0.3333, 1.0, 0.3424], ["H", 0.1667, 0.1667, 0.3424], ["H", 0.3333, 0.5, 0.3424], ["H", 0.5, 0.8333, 0.3424], ["H", 0.6667, 0.6667, 0.3424], ["H", 0.6667, 0.1667, 0.3424], ["H", 0.8333, 0.5, 0.3424], ["H", 0.0, 0.8333, 0.3424], ["H", 1.0, 0.3333, 0.3424], ["Ga", 0.0044, 0.5048, 0.0007], ["Ga", 0.1741, 0.8394, 0.0002], ["Ga", 0.0061, 0.0008, 0.0007], ["Ga", 0.171, 0.3333, 0.0069], ["Ga", 0.3358, 0.6698, 0.9979], ["Ga", 0.3424, 0.1739, 0.0006], ["Ga", 0.503, 0.5032, 0.9984], ["Ga", 0.6723, 0.8323, 0.9992], ["Ga", 0.5043, 0.0018, 0.9991], ["Ga", 0.6693, 0.3351, 0.0001], ["Ga", 0.839, 0.6656, 0.9989], ["Ga", 0.8362, 0.1658, 0.0003], ["N", 0.1716, 0.6712, 0.0136], ["N", 0.3407, 0.0048, 0.0143], ["N", 0.1691, 0.1665, 0.0152], ["N", 0.3361, 0.5032, 0.0132], ["N", 0.5062, 0.8343, 0.0126], ["N", 0.5068, 0.3408, 0.0144], ["N", 0.6704, 0.6676, 0.0134], ["N", 0.8379, 0.0, 0.013], ["N", 0.6715, 0.1684, 0.0133], ["N", 0.836, 0.4988, 0.0139], ["N", 0.0044, 0.8343, 0.0134], ["N", 0.0025, 0.3337, 0.0133], ["Ga", 0.168, 0.6679, 0.0553], ["Ga", 0.3346, 0.0005, 0.0556], ["Ga", 0.1671, 0.165, 0.0568], ["Ga", 0.3361, 0.5027, 0.0559], ["Ga", 0.5012, 0.8338, 0.0548], ["Ga", 0.5011, 0.3347, 0.0556], ["Ga", 0.6673, 0.6668, 0.055], ["Ga", 0.8334, 0.9993, 0.0554], ["Ga", 0.6664, 0.1667, 0.0553], ["Ga", 0.833, 0.4999, 0.0555], ["Ga", 0.0004, 0.8327, 0.0553], ["Ga", 0.9988, 0.3334, 0.0562], ["N", 0.0, 0.5, 0.0692], ["N", 0.1667, 0.8333, 0.0692], ["N", 0.0, 0.0, 0.0692], ["N", 0.1667, 0.3333, 0.0692], ["N", 0.3333, 0.6667, 0.0692], ["N", 0.3333, 0.1667, 0.0692], ["N", 0.5, 0.5, 0.0692], ["N", 0.6667, 0.8333, 0.0692], ["N", 0.5, 0.0, 0.0692], ["N", 0.6667, 0.3333, 0.0692], ["N", 0.8333, 0.6667, 0.0692], ["N", 0.8333, 0.1667, 0.0692], ["Ga", 0.0, 0.5, 0.1111], ["Ga", 0.1667, 0.8333, 0.1111], ["Ga", 0.0, 0.0, 0.1111], ["Ga", 0.1667, 0.3333, 0.1111], ["Ga", 0.3333, 0.6667, 0.1111], ["Ga", 0.3333, 0.1667, 0.1111], ["Ga", 0.5, 0.5, 0.1111], ["Ga", 0.6667, 0.8333, 0.1111], ["Ga", 0.5, 0.0, 0.1111], ["Ga", 0.6667, 0.3333, 0.1111], ["Ga", 0.8333, 0.6667, 0.1111], ["Ga", 0.8333, 0.1667, 0.1111], ["N", 0.1667, 0.6667, 0.1248], ["N", 0.3333, 1.0, 0.1248], ["N", 0.1667, 0.1667, 0.1248], ["N", 0.3333, 0.5, 0.1248], ["N", 0.5, 0.8333, 0.1248], ["N", 0.5, 0.3333, 0.1248], ["N", 0.6667, 0.6667, 0.1248], ["N", 0.8333, 1.0, 0.1248], ["N", 0.6667, 0.1667, 0.1248], ["N", 0.8333, 0.5, 0.1248], ["N", 0.0, 0.8333, 0.1248], ["N", 1.0, 0.3333, 0.1248], ["Ga", 0.1667, 0.6667, 0.1667], ["Ga", 0.3333, 1.0, 0.1667], ["Ga", 0.1667, 0.1667, 0.1667], ["Ga", 0.3333, 0.5, 0.1667], ["Ga", 0.5, 0.8333, 0.1667], ["Ga", 0.5, 0.3333, 0.1667], ["Ga", 0.6667, 0.6667, 0.1667], ["Ga", 0.8333, 1.0, 0.1667], ["Ga", 0.6667, 0.1667, 0.1667], ["Ga", 0.8333, 0.5, 0.1667], ["Ga", 0.0, 0.8333, 0.1667], ["Ga", 1.0, 0.3333, 0.1667], ["N", 0.0, 0.5, 0.1803], ["N", 0.1667, 0.8333, 0.1803], ["N", 0.0, 0.0, 0.1803], ["N", 0.1667, 0.3333, 0.1803], ["N", 0.3333, 0.6667, 0.1803], ["N", 0.3333, 0.1667, 0.1803], ["N", 0.5, 0.5, 0.1803], ["N", 0.6667, 0.8333, 0.1803], ["N", 0.5, 0.0, 0.1803], ["N", 0.6667, 0.3333, 0.1803], ["N", 0.8333, 0.6667, 0.1803], ["N", 0.8333, 0.1667, 0.1803], ["Ga", 0.0, 0.5, 0.2222], ["Ga", 0.1667, 0.8333, 0.2222], ["Ga", 0.0, 0.0, 0.2222], ["Ga", 0.1667, 0.3333, 0.2222], ["Ga", 0.3333, 0.6667, 0.2222], ["Ga", 0.3333, 0.1667, 0.2222], ["Ga", 0.5, 0.5, 0.2222], ["Ga", 0.6667, 0.8333, 0.2222], ["Ga", 0.5, 0.0, 0.2222], ["Ga", 0.6667, 0.3333, 0.2222], ["Ga", 0.8333, 0.6667, 0.2222], ["Ga", 0.8333, 0.1667, 0.2222], ["N", 0.1667, 0.6667, 0.2359], ["N", 0.3333, 1.0, 0.2359], ["N", 0.1667, 0.1667, 0.2359], ["N", 0.3333, 0.5, 0.2359], ["N", 0.5, 0.8333, 0.2359], ["N", 0.5, 0.3333, 0.2359], ["N", 0.6667, 0.6667, 0.2359], ["N", 0.8333, 1.0, 0.2359], ["N", 0.6667, 0.1667, 0.2359], ["N", 0.8333, 0.5, 0.2359], ["N", 0.0, 0.8333, 0.2359], ["N", 1.0, 0.3333, 0.2359], ["H", 0.3333, 1.0, 0.2577], ["H", 0.1667, 0.1667, 0.2577], ["H", 0.3333, 0.5, 0.2577], ["H", 0.5, 0.8333, 0.2577], ["H", 0.6667, 0.6667, 0.2577], ["H", 0.6667, 0.1667, 0.2577], ["H", 0.8333, 0.5, 0.2577], ["H", 0.0, 0.8333, 0.2577], ["H", 1.0, 0.3333, 0.2577], ["Al", 0.4951, 0.3349, 0.9474], ["Al", 0.5394, 0.4648, 0.8866], ["O", 0.2338, 0.0327, 0.9114], ["O", 0.5051, 0.5041, 0.6398], ["O", 0.3981, 0.1504, 0.8603], ["O", 0.6916, 0.6988, 0.6793], ["N", 0.4436, 0.948, 0.7931], ["O", 0.4184, 0.3146, 0.6857], ["O", 0.1879, 0.4537, 0.9233], ["O", 0.457, 0.7817, 0.9074], ["Al", 0.8039, 0.7311, 0.8851], ["Zr", 0.7996, 0.9364, 0.8286], ["O", 0.647, 0.8937, 0.8007], ["Zr", 0.034, 0.5047, 0.9227], ["O", 0.218, 0.6523, 0.7888], ["O", 0.6606, 0.3731, 0.8035], ["Zr", 0.692, 0.1805, 0.9347], ["O", 0.5116, 0.0011, 0.9593], ["O", 0.8117, 0.1554, 0.6422], ["O", 0.0852, 0.1718, 0.9], ["O", 0.9648, 0.3453, 0.6868], ["Al", 0.5224, 0.4978, 0.7543], ["O", 0.1518, 0.7092, 0.9087], ["N", 0.5901, 0.4703, 0.8484], ["O", 0.3023, 0.0049, 0.6843], ["O", 0.62, 0.236, 0.6946], ["O", 0.8999, 0.551, 0.7854], ["Zr", 0.7948, 0.3441, 0.6721], ["O", 0.5993, 0.6082, 0.7867], ["O", 0.6383, 0.3082, 0.96], ["O", 0.0679, 0.3668, 0.7926], ["Al", 0.9697, 0.1345, 0.6593], ["O", 0.8607, 0.7115, 0.6372], ["O", 0.844, 0.3375, 0.9144], ["O", 0.338, 0.4665, 0.763], ["O", 0.5214, 0.9927, 0.6402], ["O", 0.9646, 0.9943, 0.637], ["Al", 0.4092, 0.1355, 0.896], ["O", 0.8876, 0.8924, 0.7943], ["N", 0.3352, 0.1958, 0.9616], ["Zr", 0.6325, 0.0577, 0.7682], ["Zr", 0.3445, 0.8587, 0.6657], ["O", 0.1903, 0.0354, 0.7292], ["O", 0.3695, 0.4424, 0.8933], ["O", 0.7281, 0.0284, 0.9108], ["O", 0.6639, 0.8286, 0.6378], ["Zr", 0.811, 0.532, 0.8326], ["O", 0.0957, 0.9337, 0.8617], ["O", 0.0081, 0.5071, 0.9622], ["Al", 0.491, 0.5264, 0.8186], ["O", 0.8314, 0.0839, 0.7641], ["O", 0.1697, 0.6799, 0.6843], ["O", 0.2018, 0.8822, 0.9609], ["Zr", 0.492, 0.6544, 0.6675], ["O", 0.1155, 0.144, 0.6825], ["O", 0.8326, 0.6524, 0.9605], ["Zr", 0.4836, 0.2721, 0.8273], ["O", 0.8505, 0.3856, 0.8418], ["Zr", 0.3386, 0.8369, 0.7584], ["Al", 0.1347, 0.9992, 0.6935], ["Al", 0.7461, 0.4161, 0.7698], ["O", 0.6865, 0.4915, 0.7441], ["O", 0.7773, 0.7828, 0.8518], ["Al", 0.5031, 0.3462, 0.6522], ["O", 0.1234, 0.2907, 0.6413], ["O", 0.1146, 0.1626, 0.7696], ["N", 0.5127, 0.5108, 0.9573], ["Al", 0.1841, 0.3506, 0.8932], ["O", 0.5893, 0.6452, 0.7312], ["O", 0.9222, 0.1375, 0.8378], ["Zr", 0.7713, 0.657, 0.7148], ["Zr", 0.4347, 0.1745, 0.7165], ["O", 0.0306, 0.0173, 0.9601], ["O", 0.3367, 0.2277, 0.6372], ["O", 0.5099, 0.3117, 0.9094], ["N", 0.3416, 0.685, 0.9579], ["O", 0.3603, 0.6864, 0.6402], ["Zr", 0.8578, 0.9946, 0.9357], ["Al", 0.8348, 0.8447, 0.6587], ["O", 0.4218, 0.2994, 0.7499], ["Zr", 0.4461, 0.8215, 0.8269], ["Al", 0.0858, 0.0206, 0.8909], ["Al", 0.9978, 0.2313, 0.7645], ["O", 0.8284, 0.1448, 0.9601], ["O", 0.8893, 0.6351, 0.875], ["Al", 0.1972, 0.0348, 0.9488], ["O", 0.1815, 0.8217, 0.6377], ["N", 0.8692, 0.829, 0.739], ["Al", 0.6918, 0.6508, 0.945], ["O", 0.0797, 0.3745, 0.74], ["O", 0.1155, 0.413, 0.8673], ["Zr", 0.0007, 0.6781, 0.6612], ["O", 0.7129, 0.8256, 0.958], ["O", 0.9507, 0.4992, 0.6393], ["N", 0.364, 0.3353, 0.81], ["O", 0.6136, 0.934, 0.8544], ["Zr", 0.0414, 0.945, 0.7621], ["O", 0.9155, 0.8935, 0.9058], ["O", 0.5545, 0.8645, 0.749], ["O", 0.8499, 0.5376, 0.6898], ["Zr", 0.1492, 0.4943, 0.7032], ["Al", 0.2028, 0.5094, 0.7664], ["Zr", 0.3415, 0.8384, 0.9365], ["Al", 0.5736, 0.9408, 0.8897], ["Zr", 0.4134, 0.5941, 0.9265], ["O", 0.452, 0.0271, 0.738], ["Al", 0.2572, 0.294, 0.6663], ["O", 0.0328, 0.6806, 0.8287], ["O", 0.9813, 0.8383, 0.6834], ["O", 0.2501, 0.6363, 0.7362], ["Zr", 0.1173, 0.7712, 0.8666], ["Zr", 0.6963, 0.8081, 0.7642], ["O", 0.5156, 0.8438, 0.6818], ["Al", 0.0724, 0.6775, 0.7926], ["O", 0.4292, 0.6367, 0.828], ["O", 0.3082, 0.8213, 0.8548], ["N", 0.6445, 0.6314, 0.907], ["O", 0.7196, 0.2574, 0.7583], ["Al", 0.2909, 0.2942, 0.7744], ["O", 0.3014, 0.4739, 0.6827], ["O", 0.6499, 0.3418, 0.6394], ["O", 0.1378, 0.83, 0.7712], ["Al", 0.6672, 0.9737, 0.6582], ["O", 0.8187, 0.9913, 0.6774], ["O", 0.5073, 0.0514, 0.905], ["Zr", 0.9968, 0.3357, 0.834]]}, "structure_after_r2scan": {"lattice_angstrom": [[9.567, 5.524, 0.0], [-9.567, 5.524, 0.0], [0.0, 0.0, 46.753]], "sites_fractional": [["Ga", 0.9968, 0.5012, 0.6004], ["Ga", 0.1701, 0.8357, 0.5996], ["Ga", 0.9981, 0.9991, 0.5993], ["Ga", 0.1611, 0.3269, 0.6041], ["Ga", 0.3348, 0.6675, 0.6021], ["Ga", 0.3315, 0.1733, 0.6009], ["Ga", 0.5, 0.503, 0.6003], ["Ga", 0.6655, 0.834, 0.5988], ["Ga", 0.5031, 0.0021, 0.6011], ["Ga", 0.6674, 0.3378, 0.5989], ["Ga", 0.8352, 0.6712, 0.5995], ["Ga", 0.8292, 0.1668, 0.6018], ["N", 0.1676, 0.6655, 0.5871], ["N", 0.337, 0.0065, 0.588], ["N", 0.1642, 0.1672, 0.5866], ["N", 0.328, 0.496, 0.5885], ["N", 0.4982, 0.8339, 0.5862], ["N", 0.5002, 0.3369, 0.5861], ["N", 0.6664, 0.6677, 0.5862], ["N", 0.8316, 0.0032, 0.5862], ["N", 0.6666, 0.1696, 0.5868], ["N", 0.833, 0.5037, 0.5857], ["N", 0.0043, 0.8362, 0.5856], ["N", 0.9985, 0.3331, 0.5886], ["Ga", 0.1671, 0.6661, 0.5451], ["Ga", 0.3343, 0.0015, 0.5453], ["Ga", 0.1665, 0.1673, 0.545], ["Ga", 0.3318, 0.499, 0.5458], ["Ga", 0.4993, 0.8332, 0.5448], ["Ga", 0.5, 0.3339, 0.5446], ["Ga", 0.6666, 0.6665, 0.5445], ["Ga", 0.8331, 0.0009, 0.5447], ["Ga", 0.6669, 0.1667, 0.5449], ["Ga", 0.8335, 0.5007, 0.5444], ["Ga", 0.0008, 0.8339, 0.5444], ["Ga", 0.0002, 0.3329, 0.5458], ["N", 0.0, 0.5, 0.5309], ["N", 0.1667, 0.8333, 0.5309], ["N", 0.0, 0.0, 0.5309], ["N", 0.1667, 0.3333, 0.5309], ["N", 0.3333, 0.6667, 0.5309], ["N", 0.3333, 0.1667, 0.5309], ["N", 0.5, 0.5, 0.5309], ["N", 0.6667, 0.8333, 0.5309], ["N", 0.5, 0.0, 0.5309], ["N", 0.6667, 0.3333, 0.5309], ["N", 0.8333, 0.6667, 0.5309], ["N", 0.8333, 0.1667, 0.5309], ["Ga", 0.0, 0.5, 0.489], ["Ga", 0.1667, 0.8333, 0.489], ["Ga", 0.0, 0.0, 0.489], ["Ga", 0.1667, 0.3333, 0.489], ["Ga", 0.3333, 0.6667, 0.489], ["Ga", 0.3333, 0.1667, 0.489], ["Ga", 0.5, 0.5, 0.489], ["Ga", 0.6667, 0.8333, 0.489], ["Ga", 0.5, 0.0, 0.489], ["Ga", 0.6667, 0.3333, 0.489], ["Ga", 0.8333, 0.6667, 0.489], ["Ga", 0.8333, 0.1667, 0.489], ["N", 0.1667, 0.6667, 0.4753], ["N", 0.3333, 1.0, 0.4753], ["N", 0.1667, 0.1667, 0.4753], ["N", 0.3333, 0.5, 0.4753], ["N", 0.5, 0.8333, 0.4753], ["N", 0.5, 0.3333, 0.4753], ["N", 0.6667, 0.6667, 0.4753], ["N", 0.8333, 1.0, 0.4753], ["N", 0.6667, 0.1667, 0.4753], ["N", 0.8333, 0.5, 0.4753], ["N", 0.0, 0.8333, 0.4753], ["N", 1.0, 0.3333, 0.4753], ["Ga", 0.1667, 0.6667, 0.4335], ["Ga", 0.3333, 1.0, 0.4335], ["Ga", 0.1667, 0.1667, 0.4335], ["Ga", 0.3333, 0.5, 0.4335], ["Ga", 0.5, 0.8333, 0.4335], ["Ga", 0.5, 0.3333, 0.4335], ["Ga", 0.6667, 0.6667, 0.4335], ["Ga", 0.8333, 1.0, 0.4335], ["Ga", 0.6667, 0.1667, 0.4335], ["Ga", 0.8333, 0.5, 0.4335], ["Ga", 0.0, 0.8333, 0.4335], ["Ga", 1.0, 0.3333, 0.4335], ["N", 0.0, 0.5, 0.4198], ["N", 0.1667, 0.8333, 0.4198], ["N", 0.0, 0.0, 0.4198], ["N", 0.1667, 0.3333, 0.4198], ["N", 0.3333, 0.6667, 0.4198], ["N", 0.3333, 0.1667, 0.4198], ["N", 0.5, 0.5, 0.4198], ["N", 0.6667, 0.8333, 0.4198], ["N", 0.5, 0.0, 0.4198], ["N", 0.6667, 0.3333, 0.4198], ["N", 0.8333, 0.6667, 0.4198], ["N", 0.8333, 0.1667, 0.4198], ["Ga", 0.0, 0.5, 0.3779], ["Ga", 0.1667, 0.8333, 0.3779], ["Ga", 0.0, 0.0, 0.3779], ["Ga", 0.1667, 0.3333, 0.3779], ["Ga", 0.3333, 0.6667, 0.3779], ["Ga", 0.3333, 0.1667, 0.3779], ["Ga", 0.5, 0.5, 0.3779], ["Ga", 0.6667, 0.8333, 0.3779], ["Ga", 0.5, 0.0, 0.3779], ["Ga", 0.6667, 0.3333, 0.3779], ["Ga", 0.8333, 0.6667, 0.3779], ["Ga", 0.8333, 0.1667, 0.3779], ["N", 0.1667, 0.6667, 0.3642], ["N", 0.3333, 1.0, 0.3642], ["N", 0.1667, 0.1667, 0.3642], ["N", 0.3333, 0.5, 0.3642], ["N", 0.5, 0.8333, 0.3642], ["N", 0.5, 0.3333, 0.3642], ["N", 0.6667, 0.6667, 0.3642], ["N", 0.8333, 1.0, 0.3642], ["N", 0.6667, 0.1667, 0.3642], ["N", 0.8333, 0.5, 0.3642], ["N", 0.0, 0.8333, 0.3642], ["N", 1.0, 0.3333, 0.3642], ["H", 0.3333, 1.0, 0.3424], ["H", 0.1667, 0.1667, 0.3424], ["H", 0.3333, 0.5, 0.3424], ["H", 0.5, 0.8333, 0.3424], ["H", 0.6667, 0.6667, 0.3424], ["H", 0.6667, 0.1667, 0.3424], ["H", 0.8333, 0.5, 0.3424], ["H", 0.0, 0.8333, 0.3424], ["H", 1.0, 0.3333, 0.3424], ["Ga", 0.0004, 0.5007, 0.9999], ["Ga", 0.1693, 0.8349, 0.0], ["Ga", 0.0009, 0.9971, 0.0001], ["Ga", 0.1676, 0.3302, 0.006], ["Ga", 0.3325, 0.6659, 0.9976], ["Ga", 0.3376, 0.1691, 1.0], ["Ga", 0.4993, 0.4991, 0.9978], ["Ga", 0.6689, 0.8284, 0.9978], ["Ga", 0.4995, 0.9971, 0.999], ["Ga", 0.6654, 0.3311, 0.9992], ["Ga", 0.8333, 0.6614, 0.9981], ["Ga", 0.8316, 0.1617, 0.9992], ["N", 0.168, 0.6673, 0.0133], ["N", 0.3364, 0.0004, 0.0142], ["N", 0.1651, 0.163, 0.0148], ["N", 0.3331, 0.4999, 0.0131], ["N", 0.5034, 0.8308, 0.0123], ["N", 0.5029, 0.3364, 0.014], ["N", 0.6665, 0.6645, 0.0131], ["N", 0.8335, 0.9966, 0.0126], ["N", 0.6676, 0.1646, 0.0129], ["N", 0.8323, 0.4957, 0.0135], ["N", 0.9998, 0.8303, 0.013], ["N", 0.9985, 0.3295, 0.0129], ["Ga", 0.1674, 0.6674, 0.0551], ["Ga", 0.3341, 0.0001, 0.0554], ["Ga", 0.1666, 0.1648, 0.0564], ["Ga", 0.3355, 0.5021, 0.0556], ["Ga", 0.501, 0.8333, 0.0545], ["Ga", 0.5008, 0.3344, 0.0552], ["Ga", 0.6668, 0.6666, 0.0547], ["Ga", 0.8328, 0.9988, 0.055], ["Ga", 0.6661, 0.1664, 0.0549], ["Ga", 0.8324, 0.4996, 0.055], ["Ga", 0.9996, 0.8321, 0.055], ["Ga", 0.9983, 0.3328, 0.0558], ["N", 0.0, 0.5, 0.0692], ["N", 0.1667, 0.8333, 0.0692], ["N", 0.0, 0.0, 0.0692], ["N", 0.1667, 0.3333, 0.0692], ["N", 0.3333, 0.6667, 0.0692], ["N", 0.3333, 0.1667, 0.0692], ["N", 0.5, 0.5, 0.0692], ["N", 0.6667, 0.8333, 0.0692], ["N", 0.5, 0.0, 0.0692], ["N", 0.6667, 0.3333, 0.0692], ["N", 0.8333, 0.6667, 0.0692], ["N", 0.8333, 0.1667, 0.0692], ["Ga", 0.0, 0.5, 0.1111], ["Ga", 0.1667, 0.8333, 0.1111], ["Ga", 0.0, 0.0, 0.1111], ["Ga", 0.1667, 0.3333, 0.1111], ["Ga", 0.3333, 0.6667, 0.1111], ["Ga", 0.3333, 0.1667, 0.1111], ["Ga", 0.5, 0.5, 0.1111], ["Ga", 0.6667, 0.8333, 0.1111], ["Ga", 0.5, 0.0, 0.1111], ["Ga", 0.6667, 0.3333, 0.1111], ["Ga", 0.8333, 0.6667, 0.1111], ["Ga", 0.8333, 0.1667, 0.1111], ["N", 0.1667, 0.6667, 0.1248], ["N", 0.3333, 1.0, 0.1248], ["N", 0.1667, 0.1667, 0.1248], ["N", 0.3333, 0.5, 0.1248], ["N", 0.5, 0.8333, 0.1248], ["N", 0.5, 0.3333, 0.1248], ["N", 0.6667, 0.6667, 0.1248], ["N", 0.8333, 1.0, 0.1248], ["N", 0.6667, 0.1667, 0.1248], ["N", 0.8333, 0.5, 0.1248], ["N", 0.0, 0.8333, 0.1248], ["N", 1.0, 0.3333, 0.1248], ["Ga", 0.1667, 0.6667, 0.1667], ["Ga", 0.3333, 1.0, 0.1667], ["Ga", 0.1667, 0.1667, 0.1667], ["Ga", 0.3333, 0.5, 0.1667], ["Ga", 0.5, 0.8333, 0.1667], ["Ga", 0.5, 0.3333, 0.1667], ["Ga", 0.6667, 0.6667, 0.1667], ["Ga", 0.8333, 1.0, 0.1667], ["Ga", 0.6667, 0.1667, 0.1667], ["Ga", 0.8333, 0.5, 0.1667], ["Ga", 0.0, 0.8333, 0.1667], ["Ga", 1.0, 0.3333, 0.1667], ["N", 0.0, 0.5, 0.1803], ["N", 0.1667, 0.8333, 0.1803], ["N", 0.0, 0.0, 0.1803], ["N", 0.1667, 0.3333, 0.1803], ["N", 0.3333, 0.6667, 0.1803], ["N", 0.3333, 0.1667, 0.1803], ["N", 0.5, 0.5, 0.1803], ["N", 0.6667, 0.8333, 0.1803], ["N", 0.5, 0.0, 0.1803], ["N", 0.6667, 0.3333, 0.1803], ["N", 0.8333, 0.6667, 0.1803], ["N", 0.8333, 0.1667, 0.1803], ["Ga", 0.0, 0.5, 0.2222], ["Ga", 0.1667, 0.8333, 0.2222], ["Ga", 0.0, 0.0, 0.2222], ["Ga", 0.1667, 0.3333, 0.2222], ["Ga", 0.3333, 0.6667, 0.2222], ["Ga", 0.3333, 0.1667, 0.2222], ["Ga", 0.5, 0.5, 0.2222], ["Ga", 0.6667, 0.8333, 0.2222], ["Ga", 0.5, 0.0, 0.2222], ["Ga", 0.6667, 0.3333, 0.2222], ["Ga", 0.8333, 0.6667, 0.2222], ["Ga", 0.8333, 0.1667, 0.2222], ["N", 0.1667, 0.6667, 0.2359], ["N", 0.3333, 1.0, 0.2359], ["N", 0.1667, 0.1667, 0.2359], ["N", 0.3333, 0.5, 0.2359], ["N", 0.5, 0.8333, 0.2359], ["N", 0.5, 0.3333, 0.2359], ["N", 0.6667, 0.6667, 0.2359], ["N", 0.8333, 1.0, 0.2359], ["N", 0.6667, 0.1667, 0.2359], ["N", 0.8333, 0.5, 0.2359], ["N", 0.0, 0.8333, 0.2359], ["N", 1.0, 0.3333, 0.2359], ["H", 0.3333, 1.0, 0.2577], ["H", 0.1667, 0.1667, 0.2577], ["H", 0.3333, 0.5, 0.2577], ["H", 0.5, 0.8333, 0.2577], ["H", 0.6667, 0.6667, 0.2577], ["H", 0.6667, 0.1667, 0.2577], ["H", 0.8333, 0.5, 0.2577], ["H", 0.0, 0.8333, 0.2577], ["H", 1.0, 0.3333, 0.2577], ["Al", 0.4851, 0.3238, 0.9467], ["Al", 0.5141, 0.4434, 0.8851], ["O", 0.2126, 0.0169, 0.911], ["O", 0.5089, 0.5045, 0.6407], ["O", 0.3621, 0.128, 0.8602], ["O", 0.6964, 0.7008, 0.6796], ["N", 0.4038, 0.9324, 0.7888], ["O", 0.4428, 0.3206, 0.6874], ["O", 0.1755, 0.4263, 0.9273], ["O", 0.4353, 0.7644, 0.9057], ["Al", 0.7719, 0.721, 0.8822], ["Zr", 0.7572, 0.9435, 0.8277], ["O", 0.5985, 0.8637, 0.7974], ["Zr", 0.0218, 0.4788, 0.922], ["O", 0.1996, 0.6529, 0.7909], ["O", 0.6231, 0.3278, 0.8026], ["Zr", 0.6725, 0.1628, 0.9336], ["O", 0.4985, 0.9885, 0.9593], ["O", 0.8081, 0.1601, 0.6425], ["O", 0.0542, 0.1419, 0.9018], ["O", 0.9803, 0.351, 0.6876], ["Al", 0.4918, 0.4723, 0.7515], ["O", 0.1253, 0.682, 0.9076], ["N", 0.5555, 0.4422, 0.8464], ["O", 0.3086, 0.0052, 0.6865], ["O", 0.6389, 0.2228, 0.6913], ["O", 0.8628, 0.5126, 0.7869], ["Zr", 0.8118, 0.3387, 0.669], ["O", 0.5661, 0.5713, 0.7851], ["O", 0.6274, 0.2963, 0.9597], ["O", 0.0686, 0.3749, 0.7982], ["Al", 0.9919, 0.1289, 0.6621], ["O", 0.8654, 0.7103, 0.6379], ["O", 0.8252, 0.3221, 0.9147], ["O", 0.3118, 0.452, 0.7607], ["O", 0.5212, 0.9889, 0.6405], ["O", 0.9758, 0.9934, 0.6379], ["Al", 0.387, 0.1178, 0.8955], ["O", 0.8455, 0.8886, 0.7938], ["N", 0.3259, 0.1832, 0.961], ["Zr", 0.6, 0.0285, 0.7662], ["Zr", 0.3513, 0.8631, 0.6677], ["O", 0.1613, 0.9602, 0.7355], ["O", 0.3428, 0.4164, 0.8927], ["O", 0.7065, 0.0097, 0.9092], ["O", 0.6741, 0.8342, 0.6383], ["Zr", 0.77, 0.4815, 0.8333], ["O", 0.0673, 0.8998, 0.8617], ["O", 0.9985, 0.4936, 0.9616], ["Al", 0.4561, 0.4977, 0.8167], ["O", 0.8065, 0.1399, 0.7807], ["O", 0.1742, 0.6773, 0.6852], ["O", 0.1923, 0.8713, 0.9605], ["Zr", 0.4934, 0.6519, 0.6693], ["O", 0.1327, 0.1392, 0.6867], ["O", 0.8188, 0.6435, 0.9598], ["Zr", 0.4425, 0.2402, 0.8259], ["O", 0.7956, 0.3309, 0.8458], ["Zr", 0.2664, 0.8431, 0.757], ["Al", 0.1442, 0.9873, 0.6982], ["Al", 0.7071, 0.384, 0.7693], ["O", 0.6573, 0.4624, 0.7421], ["O", 0.7494, 0.8061, 0.8534], ["Al", 0.5152, 0.3496, 0.6528], ["O", 0.1341, 0.2839, 0.6438], ["O", 0.0779, 0.1512, 0.7667], ["N", 0.5032, 0.5007, 0.9568], ["Al", 0.1585, 0.324, 0.8962], ["O", 0.5658, 0.6218, 0.7287], ["O", 0.9086, 0.1325, 0.8407], ["Zr", 0.7546, 0.6335, 0.7142], ["Zr", 0.486, 0.187, 0.7189], ["O", 0.019, 0.0079, 0.9597], ["O", 0.3473, 0.228, 0.6389], ["O", 0.4928, 0.2949, 0.9085], ["N", 0.3369, 0.6759, 0.9575], ["O", 0.3651, 0.6807, 0.6412], ["Zr", 0.8497, 0.9896, 0.9333], ["Al", 0.8407, 0.844, 0.6593], ["O", 0.3915, 0.2785, 0.7479], ["Zr", 0.3993, 0.7919, 0.8217], ["Al", 0.0611, 0.9929, 0.8903], ["Al", 0.979, 0.2438, 0.7706], ["O", 0.8139, 0.1326, 0.959], ["O", 0.8455, 0.6191, 0.87], ["Al", 0.184, 0.0231, 0.9484], ["O", 0.1873, 0.8208, 0.6388], ["N", 0.846, 0.793, 0.7417], ["Al", 0.6804, 0.6436, 0.9434], ["O", 0.0546, 0.3856, 0.7447], ["O", 0.0727, 0.3923, 0.8755], ["Zr", 0.005, 0.6783, 0.6627], ["O", 0.7048, 0.8189, 0.9568], ["O", 0.9597, 0.5017, 0.6392], ["N", 0.3275, 0.3068, 0.8079], ["O", 0.5709, 0.9231, 0.8508], ["Zr", 0.0037, 0.9241, 0.7659], ["O", 0.8914, 0.8684, 0.9059], ["O", 0.6301, 0.9016, 0.7423], ["O", 0.85, 0.5316, 0.6894], ["Zr", 0.1532, 0.498, 0.7064], ["Al", 0.1921, 0.5134, 0.7692], ["Zr", 0.3312, 0.8262, 0.9362], ["Al", 0.5505, 0.9238, 0.8875], ["Zr", 0.399, 0.5768, 0.9256], ["O", 0.4332, 0.9916, 0.7334], ["Al", 0.2729, 0.2932, 0.6698], ["O", 0.0004, 0.5948, 0.833], ["O", 0.9877, 0.8381, 0.6843], ["O", 0.2375, 0.6488, 0.7393], ["Zr", 0.0836, 0.734, 0.8668], ["Zr", 0.6687, 0.7749, 0.7645], ["O", 0.5227, 0.8446, 0.6821], ["Al", 0.035, 0.6381, 0.7968], ["O", 0.3954, 0.6108, 0.825], ["O", 0.2703, 0.7952, 0.8515], ["N", 0.6172, 0.6134, 0.9056], ["O", 0.6386, 0.2245, 0.7506], ["Al", 0.2597, 0.2755, 0.7716], ["O", 0.3052, 0.4709, 0.6859], ["O", 0.6595, 0.3458, 0.6388], ["O", 0.0799, 0.8026, 0.7821], ["Al", 0.6741, 0.9769, 0.6589], ["O", 0.8301, 0.9967, 0.6776], ["O", 0.4844, 0.0323, 0.9043], ["Zr", 0.9721, 0.3285, 0.8381]]}, "definitions": "The barrier for holes is the channel's valence edge less the insulator's, and that for electrons is the insulator's conduction edge less the channel's. By our own rule, the glass's valence edge passes over one filled level for every 20 anions, which in oxides usually puts it 0.2 to 0.7 eV under the highest, and with nitrogen can put it further. Its conduction edge passes over up to as many empty levels that are spread over fewer than ten atoms.", "run_times": ["r²SCAN and HSE06 on the channel's crystal (4 atoms): 11 s on 16 vCPUs (Intel Xeon).", "melt, quench and vibrations of the glass with PET-MAD, 6 runs (112 atoms): 887 to 1,583 s each on 4 vCPUs (AMD EPYC, Intel Xeon).", "r²SCAN relaxation of the glass in the DFT code, 6 runs (112 atoms): 114 to 957 s each on 16 vCPUs (AMD EPYC).", "levels of the glass in the DFT code, once with HSE06 and twice with dielectric-dependent PBE0, 6 runs (112 atoms): 192 to 459 s each on 16 vCPUs (AMD EPYC, Intel Xeon).", "melt and quench of the insulator on the channel with PET-MAD, 10 runs (294 atoms): 659 to 1,315 s each on 16 vCPUs (AMD EPYC, Intel Xeon).", "r²SCAN relaxation of the stack in the DFT code, 10 runs (384 atoms): 292 to 704 s each on 16 vCPUs (AMD EPYC)."]}